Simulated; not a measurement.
{"formula": "GdFeCoSi2", "space_group": "I-4m2", "property": "relaxed structure and formation energy", "method": {"name": "r²SCAN", "program": "dft", "known_error": "On magnetic metals in our tests, it missed measured formation enthalpies by 0.08 eV per atom and volumes by 2% on average. Its competing phases and elements may have used any of our builds. Put on one zero, their energies agreed within 0.13 meV per atom in nine of ten, but about one magnetic run in fifty ended in another state."}, "notes": ["A learned potential took the relaxation's first steps, and DFT finished it. No distortion of lower symmetry was looked for, except any that an order of spins or orbitals brings, so the crystal may be unstable against one.", "The hull is built from a list of measured and predicted phases of these elements, in the same method. Most of those were relaxed by a learned potential and then loosely by DFT, which in a few left the potential's cell as it was.", "In our tests the cohesive energies of 22 transition metals missed by 0.4 eV per atom on average, and a compound carries its elements' errors in proportion.", "The states at the Fermi level are averaged over about 0.1 eV.", "Our list of phases has no other structure of this formula, so none was compared.", "r²SCAN puts the magnetic metals Cr, Fe and Co too low in energy beside many of their compounds, so one that has been made can seem unstable, most of all where that element is among its competing phases. In our tests, the formation energies of CoSb, Co₂P, Zr₂Co, HfCo₂, FeGe, FeSi and Cr₃Si lay about 0.1 to 0.2 eV per atom above measured ones, but those of Pt's alloys with Cr or Fe (CrPt₃, FePt, FePt₃ and Fe₃Pt) lay about as far below.", "r²SCAN can give a metal moments that are too large, or that the real one lacks, and can choose the wrong order."], "values": {"formation_energy_eV_per_atom": -0.616, "energy_above_hull_meV_per_atom": 20, "cohesive_energy_eV_per_atom": 5.17, "band_gap_eV": 0.0, "states_at_fermi_level_per_eV_per_atom": 0.44, "unenhanced_sommerfeld_coefficient_mJ_per_K2_per_mol_of_atoms": 1.05, "density_g_per_cm3": 7.29, "volume_Å3_per_atom": 14.95, "magnetic_order": "ferrimagnetic", "kind_of_order_is_decided_in_this_method": true, "net_moment_μB_per_formula_unit": 6.93, "dimensions_of_bonding": 3, "is_polar": false, "nearest_neighbours_Å": {"Co–Si": 2.27, "Fe–Si": 2.27, "Gd–Si": 3.07}, "neighbours": {"Gd": "8 Si at 3.07 Å, 4 Fe at 3.11 Å and 4 Co at 3.11 Å [2 more Si at 3.52 Å]", "Fe": "4 Si at 2.27 Å, 4 Co at 2.79 Å and 4 Gd at 3.11 Å", "Co": "4 Si at 2.27 Å, 4 Fe at 2.79 Å and 4 Gd at 3.11 Å", "Si": "2 Fe at 2.27 Å, 2 Co at 2.27 Å, 1 Si at 2.58 Å and 4 Gd at 3.07 Å [1 more Gd at 3.52 Å]"}, "shortest_distances_of_other_pairs_Å": {"Gd–Gd": 3.94, "Fe–Fe": 3.94, "Co–Co": 3.94}, "lowest_mixture_of_other_formulas": [{"formula": "GdCo2Si2", "space_group": "I4/mmm", "share_of_atoms": 0.5, "formation_energy_eV_per_atom": -0.726, "structure_is_from": "the Materials Project"}, {"formula": "GdFe2Si2", "space_group": "I4/mmm", "share_of_atoms": 0.5, "formation_energy_eV_per_atom": -0.546, "structure_is_from": "the Materials Project"}], "energy_above_that_mixture_meV_per_atom": 20}, "structure": {"cell": {"a": 3.942, "c": 9.62}, "sites": [["Gd", "2a", 0, 0, 0], ["Fe", "2c", 0, 0.5, 0.25], ["Co", "2d", 0, 0.5, 0.75], ["Si", "4e", 0, 0, 0.3661]], "relaxed_in": "r²SCAN", "before_relaxation": {"source": "a calculated one from the Open Quantum Materials Database", "space_group": "I-4m2", "cell": {"a": 3.936, "c": 9.621}, "sites": [["Gd", "2a", 0, 0, 0], ["Fe", "2c", 0, 0.5, 0.25], ["Co", "2d", 0, 0.5, 0.75], ["Si", "4e", 0, 0, 0.3676]]}}, "notes_on_the_results": {"notes": ["The formation energy is relative to ferromagnetic hcp Gd, ferromagnetic bcc Fe, ferromagnetic fcc Co (lower in r²SCAN than its usual form) and diamond Si.", "The relaxed crystal is itself among the listed phases, one built by analogy with a form of NdFeCoSi₂."]}, "run_times": {"relaxation_and_ground_state": ["The learned potential PET-OMat, first guess at the structure, which DFT may not use (5 atoms): 10 s on 4 vCPUs (AMD EPYC).", "r²SCAN single point (5 atoms, 128 k-points, spin-polarised): 37 s on 4 vCPUs (Intel Xeon).", "r²SCAN relaxation (5 atoms, 512 k-points, spin-polarised, 7 steps): 7.7 min on 4 vCPUs (Intel Xeon).", "r²SCAN single point, 13 runs (spin-polarised): from 13 s (5 atoms, 576 k-points, light settings) to 46 s (10 atoms, 288 k-points, light settings) on 4 vCPUs (Intel Xeon), summing to 4.7 min.", "r²SCAN single point, 6 runs (10 atoms, spin-polarised, light settings): from 12 s (256 k-points) to 27 s (288 k-points) on 16 vCPUs (Intel Xeon), summing to 1.8 min.", "r²SCAN relaxation, 2 runs (5 atoms, 512 k-points, spin-polarised): 38 s (8 steps) and 39 s (7 steps) on 4 vCPUs (Intel Xeon).", "r²SCAN relaxation (5 atoms, 1,125 k-points, spin-polarised, 5 steps): 48 s on 16 vCPUs (Intel Xeon).", "r²SCAN single point with band energies (5 atoms, 1,125 k-points, bands at 284 k-points, spin-polarised): 22 s on 16 vCPUs (Intel Xeon).", "Together these used 1.7 vCPU-hours."]}}